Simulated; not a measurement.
{"formula": "Pt6AuSn", "space_group": "P4/mmm", "property": "electric field gradients and quadrupole couplings", "method": {"name": "r²SCAN", "program": "dft", "known_error": "These runs use's own PAW data, which differ from the ground state's."}, "notes": ["The gradients are for atoms at rest. Vzz is the tensor's principal value of largest size. A coupling is the size of eQVzz/h, for the isotope's tabulated quadrupole moment Q (Stone, IAEA, INDC(NDS)-0833, 2021). A site's number counts its element's sites in the structure's order.", "Spin–orbit coupling is left out, which can move the gradients at and beside Pt, Au and Sn. In our tests it moved some heavy elements' by next to nothing, and Bi's in Bi₂Se₃ by over half."], "caution": "Some of these results are doubtful; see the notes after them.", "values": {"sites": {"Pt1": {"Vzz_1e21_V_per_m2": 2.34, "asymmetry": 0.0}, "Pt2": {"Vzz_1e21_V_per_m2": -14.7, "asymmetry": 0.0}, "Pt3": {"Vzz_1e21_V_per_m2": -6.81, "asymmetry": 0.0}, "Au": {"Vzz_1e21_V_per_m2": 1.17, "asymmetry": 0.0, "Vzz_axis": "along c", "isotope": "197Au", "quadrupole_coupling_size_MHz": 15.5, "highest_NQR_line_MHz": 7.77}, "Sn": {"Vzz_1e21_V_per_m2": -2.54, "asymmetry": 0.0}}}, "structure": {"cell": {"a": 4.002, "c": 8.007}, "sites": [["Pt", "1a", 0, 0, 0], ["Pt", "1b", 0, 0, 0.5], ["Pt", "4i", 0, 0.5, 0.2524], ["Au", "1c", 0.5, 0.5, 0], ["Sn", "1d", 0.5, 0.5, 0.5]], "relaxed_in": "r²SCAN", "starting_structure": "a calculated one from the Alexandria database"}, "ground_state": {"method": "r²SCAN", "program": "dft", "energy_above_hull_meV_per_atom": 50, "magnetic_order": "none"}, "notes_on_the_results": {"notes": ["At Au, a coarser mesh of k-points changes the gradient by 8%.", "By Löwdin's projections in the DFT code, Au's d orbitals hold 9.66 electrons, and dxy + dx²−y² − (dxz + dyz)/2 − dz² is −0.02, with z along the axis of Vzz. These counts move charge from anions to cations, so they compare only between sites with like neighbours, and to about 0.03 electron. A positive imbalance makes Vzz more positive, but uneven p orbitals, which aren't counted, often outweigh it.", "The gradient at Pt1, Pt2 and Pt3 is what is left of large parts that cancel.", "The gradient at Au is less sure than the known error says. Those of linear gold(I) were 11 to 38% too small, and those of square-planar gold(III) up to 1.9 mm/s off, most of all where the measured one is near zero.", "At Pt1, Pt2, Pt3 and Sn, a coarser mesh of k-points may change the gradient by up to a quarter, or by 0.04 × 10²¹ V/m² where it is small.", "We haven't compared a gradient at Pt1, Pt2 and Pt3 with measurement, so the known error doesn't cover it."]}, "run_times": {"this_property": ["r²SCAN single point with electric field gradients (8 atoms, 3,072 k-points): 69 s on 4 vCPUs (Intel Xeon).", "r²SCAN single point with electric field gradients on a coarser k-mesh as a check (8 atoms, 1,440 k-points): 25 s on 4 vCPUs (Intel Xeon).", "r²SCAN single point (8 atoms, 648 k-points): 18 s on 4 vCPUs (AMD EPYC).", "Together these used 7.5 vCPU-minutes."]}}